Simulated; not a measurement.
{"formula": "Li2ZrS3", "space_group": "C2/m", "property": "effective masses", "method": {"name": "r²SCAN without spin–orbit coupling or phonons, as the bare bands' conductivity masses, averaged over each edge's carriers at 300 K", "program": "The DFT code and BoltzTraP2 26.3.1", "known_error": "In our tests against HSE06 with spin–orbit coupling, r²SCAN's mean masses were 8% off for the electrons of 12 semiconductors and 13% off for the holes of nine, which were mostly too light."}, "notes": ["A carrier's mass is the harmonic mean over directions.", "The distance to the next band is the least at one k-point, among the states within 0.1 eV of the edge.", "Coordinates of k are in the reciprocal axes of the conventional cell.", "The remaining notes are on the crystal's structure and ground state.", "The gap in r²SCAN is typically 20 to 30% too narrow, by our tests."], "values": {"electron_mass_mₑ": 0.62, "electron_masses_by_direction_mₑ": {"along b": 0.45, "at 5° from [101]": 0.5, "at 5° from [10−1]": 1.6}, "electron_density_of_states_mass_mₑ": 0.71, "effective_density_of_conduction_states_at_300_K_per_cm3": 1.5e+19, "conduction_bottom_at": "zone-boundary point k = (0, 1, 0)", "distance_to_the_next_conduction_band_eV": 0.52, "hole_mass_mₑ": 0.94, "hole_masses_by_direction_mₑ": {"at 2° from the normal to the ab plane": 0.74, "at 2° from a": 1.1, "along b": 1.1}, "hole_density_of_states_mass_mₑ": 2.8, "effective_density_of_valence_states_at_300_K_per_cm3": 1.2e+20, "valence_top_at": "Γ", "distance_to_the_next_valence_band_eV": 0.0}, "structure": {"cell": {"a": 6.421, "b": 11.113, "c": 6.435, "beta": 109.55}, "sites": [["Li", "2a", 0, 0, 0], ["Li", "2d", 0, 0.5, 0.5], ["Li", "4g", 0, 0.3335, 0], ["Zr", "4h", 0, 0.167, 0.5], ["S", "4i", 0.2352, 0, 0.7443], ["S", "8j", 0.2466, 0.1726, 0.2588]], "relaxed_in": "r²SCAN", "starting_structure": "a calculated one, made by putting other elements into a structure from the Materials Project or the Crystallography Open Database and relaxing it with the learned potential PET-OMat"}, "ground_state": {"method": "r²SCAN", "program": "dft", "energy_above_hull_meV_per_atom": 0, "magnetic_order": "none"}, "run_times": {"this_property": ["r²SCAN single point with band energies (12 atoms, 36 k-points, bands at 77 k-points): 11 s on 4 vCPUs (Intel Xeon).", "r²SCAN single point with band energies, 4 runs (12 atoms, 36 k-points): from 8 s (bands at 320 k-points) to 11 s (bands at 292 k-points) on 16 vCPUs (Intel Xeon), summing to 38 s.", "BoltzTraP2, band interpolation and Boltzmann transport (12 atoms, 5 bands, 595 irreducible k-points): 6 s on 4 vCPUs (AMD EPYC).", "Together these used 11 vCPU-minutes."]}}